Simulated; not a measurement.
{"compound": "Ta(C2H6Te)Cl5", "formula": "C2H6Cl5TaTe", "g_per_mol": 515.9, "ligands_with_charges_guessed_from_their_bond_lengths": {"C2H6Te": "C[Te]C, bound by 1 Te", "Cl": "[Cl-], bound by 1 Cl"}, "crystal": "The start is a measured structure (at 100 K, Benjamin et al., 2014, doi:10.1039/c4dt02694b; COD 7032613). As it's used here, it's in Cmc2_1 and is made of molecules, with 2 C2H6Cl5TaTe in a primitive cell.", "method": "Plane-wave PAW DFT in VASP 6.6.1, at 520 eV, without spin–orbit coupling. rev-vdW-DF2 relaxed the crystal, with its cell and in its starting symmetry unless a mode at Γ proved clearly unstable, and the free molecule. r²SCAN-D4, r²SCAN+rVV10 and, in all but the dearest crystals, PBE0-D4 are single points on those structures. The compound is taken to stay this crystal and to evaporate whole: melting, other crystal forms, the loss of a ligand and decomposition weren't calculated, so a value doesn't show that it can be sublimed. Each molecule is in a cube that keeps it over 9 Å from its images, with a dipole correction. The crystal's k-mesh is 2×2×2 for its energies, in a primitive cell of 7.2×7.2×10.8 Å. PBE0's exact exchange is cut off at 7 Å in both phases. No larger or smaller molecule was tried in the vapour. Every method shares rev-vdW-DF2's harmonic vibrations. The crystal has no thermal expansion or disorder, which overstates the entropy of sublimation and the pressure. The gas is ideal, with one conformer and any mirror image. Above its melting point the real pressure is the liquid's, which is lower. The vibrations come from finite differences, of 0.015 Å in the gas and 0.015 Å in the crystal, in a cell of 90 atoms at one k-point, with Phonopy and no dipole–dipole correction. Imaginary modes count as real, and none as under 8 cm⁻¹. By our own approximation, each group that can turn has a weak further spring, so that its entropy tends to a free rotor's and doesn't grow without limit.", "known_errors": ["In a check against measurements, rev-vdW-DF2 met our marks for enthalpies and temperatures, but missed our mark for changes between like compounds. They're mostly halides, carbonyls, cyclopentadienyls and β-diketonates, with no amide or alkoxide. Some vibrations, single points and gases' shapes were redone after its first scores.", "On 69 measured crystals the enthalpy's mean error was 13% in rev-vdW-DF2, 13% in r²SCAN-D4, 19% in r²SCAN+rVV10 and 11% in PBE0-D4, with biases of +8%, +3%, +17% and +3%. Part of that is the measurements', as two of one compound differ by 13% on average, in the 39 that have several. In rev-vdW-DF2 the change between 92 like pairs was off by 14 kJ/mol (81% of its mean size), with the right sign in 40 of the 53 changes of 10 kJ/mol or more.", "On 29, the kelvins at which a measured pressure is reached were off by 8%, 12%, 8% and 12%, in that order of methods, and the pressures by a mean 1.0, 1.6, 1.0 and 1.7 powers of ten. For the 16 metal-organics, hypothetical packings included, log10 of the calculated pressure over the measured one averaged +1.2, +1.9, +0.1 and +2.4, and 9 M(acac)3's entropies of sublimation were 12 to 20% too high, which r²SCAN+rVV10's high enthalpies offset.", "Hypothetical packings were off by 24% in 25 enthalpies and 15% in 6 temperatures, in rev-vdW-DF2. The worst temperature, ZrBr4's, was off by -44%.", "A second DFT program, our DFT code, repeated 44 early crystals' static energies on the same structures. It differed by a mean 1.5% in r²SCAN+rVV10, but was always lower in rev-vdW-DF2: by 4 to 7% for compounds with carbon, and by up to 18% for halides.", "In small crystals, 680 eV (six tested) or finer grids (five) moved the static energies by 0.6% at most. Another 3 Å on the least vacuum and the mesh's least repeat (eleven) moved them by up to 0.3%, or 2% in SbI3. A larger cell for the vibrations moved six crystals' entropies by up to 1.6%, and their lowest optical modes by up to 7%, but in 39 whose first cell had forces of over 0.04 eV/Å it moved the entropy by up to 6%, and in 17 of those a low mode by 10 to 58%. ", "For a random 30 early molecules of over 35 atoms, a longer search of the gas's shapes, from another seed, gained at most 0.6 kJ/mol (0.3% of the static energy). "], "spin": {"net_unpaired_electrons": "0", "about": "No other spin of the crystal's own molecule was calculated."}, "sublimation": [{"change": "Ta(C2H6Te)Cl5, crystal → Ta(C2H6Te)Cl5, gas", "static_energy_kJ_per_mol": {"rev-vdW-DF2": 108.2, "r²SCAN-D4": 90.9, "r²SCAN+rVV10": 107.8, "PBE0-D4": 99.5, "range": "17.3 kJ/mol, 17% of their mean size"}, "enthalpy_at_298_K_kJ_per_mol": {"rev-vdW-DF2": 103.3, "r²SCAN-D4": 86.0, "r²SCAN+rVV10": 102.9, "PBE0-D4": 94.5, "range": "17.3 kJ/mol, 18% of their mean size"}, "entropy_at_298_K_and_1_bar_J_per_mol_K": 206, "zero_point_change_kJ_per_mol": -2.4}], "vapour_pressure_over_the_crystal": {"°C": [25, 75, 125, 175], "log10_Pa": {"r²SCAN-D4": [0.7, 2.9, 4.5, 5.7], "PBE0-D4": [-0.8, 1.6, 3.3, 4.7]}, "K_at_which_it_is_133_Pa_(1_Torr)": {"rev-vdW-DF2": 396, "r²SCAN-D4": 329, "r²SCAN+rVV10": 395, "PBE0-D4": 362, "range": "67 K, 18% of their mean size"}}, "parts_of_the_first_static_energy_kJ_per_mol": {"parting_the_rigid_molecules_in_rev-vdW-DF2": 111.0, "their_relaxing_in_the_gas_in_rev-vdW-DF2": -2.8, "the_D4_term_of_r²SCAN-D4": 51.1, "the_D4_term_of_PBE0-D4": 101.2}, "in_rev-vdW-DF2": {"mean_bonds_Å": {"measured": {"Ta–Cl": 2.3, "Ta–Te": 2.964}, "relaxed_crystal": {"Ta–Cl": 2.336, "Ta–Te": 3.002}, "gas": {"Ta–Cl": 2.331, "Ta–Te": 3.027}}, "crystal": {"density_g_per_cm3": 3.248, "short_contacts_between_molecules_Å": {"Cl···H": 2.83, "Cl···Cl": 3.51, "Te···Cl": 3.87}, "lowest_optical_modes_at_Γ_cm-1": "13 18 29 33 39 47 51 53 54 74 75 76", "space_group": "Cmc2_1", "hall_symbol": "C 2c -2", "cell_Å_and_degrees": [8.146, 11.995, 10.796, 90.0, 90.0, 90.0], "fractional_sites": "Ta 0.5000 0.7080 0.3069; Te 0.5000 0.9513 0.3722; Cl 0.5000 0.5191 0.2600; Cl 0.5000 0.6827 0.5215; Cl 0.5000 0.7715 0.1011; Cl 0.7155 0.2332 0.3098; C 0.3089 0.9542 0.5100; H 0.1924 0.9358 0.4635; H 0.3071 0.0380 0.5507; H 0.3383 0.8898 0.5788"}, "gas": {"Ta(C2H6Te)Cl5": {"search": "The learned potential OrbMol-v2 relaxed 16 shaken starts, with any groups turned, and no other isomer tried. DFT relaxed the shape that it has in the crystal's start, and the potential's lowest. They ended within 0.3 kJ/mol.", "ligand_atoms_at_bonding_distance": "Ta has 5 Cl and 1 Te", "dipole_D": 4.95, "symmetry_within_0.3_Å": {"symmetry_number": 1}, "lowest_modes_cm-1": "35 64 68 86 104 114 122 126 131 137 139 145", "structure_Å": "Ta -0.523 0.448 0.554; Te 1.358 -0.821 -1.451; Cl -1.951 1.389 2.076; Cl 1.398 0.379 1.891; Cl -2.022 0.245 -1.234; Cl 0.282 2.415 -0.412; Cl -0.970 -1.783 1.138; C 2.396 -2.238 -0.205; C 0.086 -2.328 -2.315; H 3.122 -1.678 0.393; H 2.902 -2.958 -0.857; H 1.656 -2.723 0.442; H -0.598 -1.823 -3.006; H 0.720 -3.044 -2.850; H -0.471 -2.806 -1.502"}}}, "run_times": ["r²SCAN single point on a molecule, to choose its spin, in VASP (15 atoms): 41 s on 16 vCPUs (AMD EPYC).", "rev-vdW-DF2 relaxation of a crystal and its cell in VASP (30 atoms): 147 s on 16 vCPUs (Intel Xeon).", "rev-vdW-DF2 force constants of a crystal by finite differences in VASP (90 atoms): 2,224 s on 16 vCPUs (AMD EPYC).", "phonons and free energies from the force constants, in Phonopy (30 atoms): 2 s on 4 vCPUs (Intel Xeon).", "single points on a crystal, up to r²SCAN+rVV10, in VASP (30 atoms): 84 s on 16 vCPUs (AMD EPYC).", "single points on a crystal, up to PBE0, in VASP (30 atoms): 504 s on 16 vCPUs (AMD EPYC).", "rev-vdW-DF2 single point on a molecule in its crystal's shape, in VASP (15 atoms): 62 s on 16 vCPUs (Intel Xeon).", "a search of a molecule's shapes, with the learned potential OrbMol-v2 (15 atoms): 27 s on 8 vCPUs (AMD EPYC).", "rev-vdW-DF2 relaxation of a molecule in VASP, 2 runs (15 atoms): 342 to 412 s each on 16 vCPUs (Intel Xeon).", "rev-vdW-DF2 force constants of a molecule by finite differences in VASP (15 atoms): 1,673 s on 16 vCPUs (AMD EPYC).", "single points on a molecule, up to r²SCAN+rVV10, in VASP (15 atoms): 140 s on 16 vCPUs (Intel Xeon).", "single points on a molecule, up to PBE0, in VASP (15 atoms): 226 s on 16 vCPUs (Intel Xeon)."]}